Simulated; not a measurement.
{"formula": "Na3La9O3(BO3)8", "space_group": "P-62m", "property": "elastic stiffness", "method": {"name": "r²SCAN, from the stresses under strains of about 1% with the atoms relaxed, at 0 K", "program": "dft", "known_error": "In our tests of r²SCAN on semiconductors and insulators without moments, the bulk modulus was typically 6% from the measured one (167 crystals), and the shear modulus 4%, mostly too high (57)."}, "notes": ["The constants are the independent ones, in Voigt's notation, with x along a and y in the plane of a and b.", "The first three moduli are a polycrystal's, as Hill's means of Reuss's and Voigt's bounds, and they give the sound speeds and the Debye temperature. The hydrostatic bulk modulus is a single crystal's, in the limit of zero pressure. The minimum conductivity is Cahill's estimate of what vibrations alone would carry in the same solid fully disordered, at high temperature, and isn't the crystal's.", "An elastically stable crystal can still have unstable vibrations.", "The remaining notes are on the crystal's structure and ground state.", "The gap in r²SCAN is typically 20 to 30% too narrow, by our tests."], "values": {"bulk_modulus_GPa": 118, "shear_modulus_GPa": 54.5, "young_modulus_GPa": 142, "poisson_ratio": 0.3, "elastically_stable": true, "elastic_constants_GPa": {"C11": 226, "C12": 84.6, "C13": 76.5, "C33": 155, "C44": 43.0}, "density_g_per_cm3": 5.11, "hydrostatic_bulk_modulus_GPa": 116, "bulk_modulus_bounds_GPa": [116, 120], "shear_modulus_bounds_GPa": [52.9, 56.0], "universal_anisotropy_index": 0.33, "bulk_over_shear_modulus": 2.17, "young_moduli_along_x_y_z_GPa": [177, 177, 117], "linear_compressibilities_along_x_y_z_per_TPa": [2.15, 2.15, 4.34], "longitudinal_sound_speed_km_per_s": 6.11, "transverse_sound_speed_km_per_s": 3.26, "mean_sound_speed_km_per_s": 3.65, "debye_temperature_K": 465, "minimum_lattice_thermal_conductivity_W_per_m_K": 1.3}, "structure": {"cell": {"a": 8.901, "c": 8.697}, "sites": [["Na", "3f", 0.3342, 0, 0], ["La", "3g", 0.2832, 0, 0.5], ["La", "6i", 0.652, 0, 0.2331], ["B", "2c", "1/3", "2/3", 0], ["B", "2e", 0, 0, 0.2081], ["B", "4h", "1/3", "2/3", 0.3227], ["O", "3g", 0.7427, 0, 0.5], ["O", "6i", 0.1552, 0, 0.2106], ["O", "6j", 0.1833, 0.6781, 0], ["O", "12l", 0.1794, 0.5134, 0.3169]], "relaxed_in": "r²SCAN", "starting_structure": "a measured one from the Crystallography Open Database"}, "ground_state": {"method": "r²SCAN", "program": "dft", "energy_above_hull_meV_per_atom": 0, "magnetic_order": "none"}, "run_times": {"this_property": ["r²SCAN relaxation in a fixed cell for the elastic constants, 2 runs (47 atoms, 4×4×4 k-mesh, 5 steps): 1.7 to 1.9 min each on 4 vCPUs.", "r²SCAN relaxation in a fixed cell for the elastic constants, 2 runs (47 atoms, 4×4×4 k-mesh): 86 s (5 steps) and 2.0 min (6 steps) on 16 vCPUs (AMD EPYC).", "r²SCAN relaxation in a fixed cell for the elastic constants (47 atoms, 4×4×4 k-mesh, 3 steps): 4 s on one H100 GPU.", "Together these used 69 vCPU-minutes and 4 s of an H100."]}}